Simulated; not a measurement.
{"property": "capture of carriers at a defect's level", "host": "α-Al₂O₃", "formula": "Al2O3", "space_group": "R-3c", "defect": "Be on a site of Al", "symbol": "Be_Al", "level": "(0/-1)", "series": ["Capture at the levels of Be_Al in α-Al₂O₃", "Capture at the (0/-1) level of Be_Al in α-Al₂O₃, alone and with a neighbouring defect", "Capture at the (0/-1) level of defects on a site of Al in α-Al₂O₃", "Capture at the (0/-1) level of Be on a cation's site, in several hosts"], "method": "Every value is calculated by DFT, and not measured, in our plane-wave PAW DFT code. Each is under its method's name: the screened hybrid HSE06; DD-r²SCAN, which is r²SCAN with a share of 1/ε∞ = 0.322 of unscreened exact exchange; the middle-range hybrid HISS; or plain r²SCAN, whose gap is too narrow. The cell has 190 sites, on r²SCAN's lattice, with one mean-value k-point and smooth cutoffs centred on 510 eV (HSE06 and HISS) and 540 eV (DD-r²SCAN and r²SCAN). Each charge's start came from a search of many sites, shapes and spins in r²SCAN and HSE06, on an earlier build. HSE06 relaxed those starts. To find two states that a downhill path joins, one charge's structure is then given the other charge and relaxed. Each method relaxed both states at those spins, and followed each along the line through the minima, with closed shells kept unpolarised. Lower electronic states were searched for at both minima's structures, and not at the other points. The points take a looser SCF tolerance than the default, which moved a test's energy by under 0.2 meV. Where the carrier leaves its orbital on the defect, the difference of the two curves is extended as a straight line. Levels have Kumagai and Oba's correction (Phys. Rev. B 89, 195205), and count from that method's own band edges. The ions beyond the cell are added, as a second vibration that a point charge displaces, to the relaxation energies, Huang–Rhys factors, light, barriers and cross-sections. Cross-sections follow Alkauskas, Yan and Van de Walle (Phys. Rev. B 90, 075202), on each method's anharmonic curves. All take HSE06's electron–phonon coupling with the bands within 26 meV of the edge, uncorrected for the cell's charge, and a point charge's Sommerfeld factor at HSE06's harmonic mean mass. That analysis is by our own code. There is no spin–orbit coupling, dispersion term, vibrational entropy or narrowing of the gap by vibrations.", "lab_check": {"result": "This kind missed most of the marks that were set before it was compared with measurements. Only its levels passed. The figures are HSE06's, mostly for Si, Ge and GaN, and no gate oxide or silicon nitride was checked.", "levels": "Passed in HSE06 and DD-r²SCAN, and missed in the other two. 55 of 57 were found, and missed by 0.13 eV on average (10% of the gap), and by up to 0.67. DD-r²SCAN's missed by 0.13, HISS's by 0.18 and r²SCAN's by 0.28. Differences within a host missed by 0.14 eV, which is 90% of their mean size, though those over 0.2 eV had the right sign in 93% of pairs. The only three in oxides (Ga₂O₃ and ZnO) were all about 0.4 eV too shallow (34 to 71% of their depth). HSE06's gaps of GaN and AlN are 8% too narrow, and the other hybrids' 5 to 16% too wide. Oxides' gaps may be further off.", "relaxation_energies": "Missed. 20 were too large by 0.17 eV on average (53% of the measured mean), as an offset and not a factor, and the other hybrids' were larger still. In GaN about 0.07 eV of that comes from how the measured ones are defined. Changes within a host were good to 28%, and those over 0.1 eV had the right sign in 96% of pairs. Ten phonon energies were 37% too low, largely as they leave out the ions beyond the cell.", "light": "Missed. All 16 energies were too low, by 0.45 eV on average (17%; DD-r²SCAN's missed by 12% and HISS's by 11%) and by up to 1.3 in ZnO, though changes over 0.2 eV within a host all had the right sign. Ten widths in GaN were within 11% on average, but their order was unreliable.", "cross_sections": "Missed badly. 30 of 44 got a value. The 16 that release under three times their relaxation energy were off by a median factor of 10, and by up to 10⁵. The other 14 were off by a median factor of about 6,000, and by up to 10¹⁰ or more, nearly all too low, as were all 7 at attractive centres.", "barriers": "Missed. The cross-sections' own had a value for only 11, which missed by 0.02 eV on average, or as much as their size. Of the 16 classical barriers on the curves, 8 were under 0.1 eV, and the rest were 0.12 to 2.3 eV. So a high barrier or a small cross-section here doesn't show that the real capture is slow."}, "known_error": "A random sample, of 69 levels of 25 defects, was repeated in HSE06 in a cell about twice as large, at one k-point. In gaps over 2 eV the levels moved by 0.3% of the gap on average, the relaxation energies by 1.5% of their mean and the barriers by 5% of theirs. In narrower gaps those were 1.3%, 7% and 27%, the last mostly in a few cases. Cross-sections typically moved under twofold, but at worst by over 10⁵ (in Ge). By the later, fuller set of those repeats, about one in nine distances between the minima, and one in seven Huang–Rhys factors, moved by 10% or more. Searching 26 crossings in all coordinates changed their barriers by about 20% of their mean, and lowered 5 by over 0.1 eV. In a small cell, VASP's HSE06 repeated 172 sums of the two relaxation energies to 0.3% of their mean in the wider gaps, and to 0.5% in the narrower. In one more it ended in another electronic state, and was 55% higher. A barrier that rests on an extended curve is rough. Searching 61 defects again, with three times the random moves, found a lower state at 7 of their 183 stable charges (4%).", "definitions": "Q is the mass-weighted distance along the straight line from the higher charge's minimum (x = 0) to the lower's (x = 1). A charge's relaxation energy is its energy at the other's structure above its own minimum. Its phonon energy is from the cell's curvature along Q about that minimum, and its Huang–Rhys factor counts the phonons in its relaxation. A barrier on the curves is the least classical energy at which the two states meet, with the carrier at its band's edge. Tunnelling or a crossing off the line can make a real activation energy far lower, and a repulsive centre's field adds to it. Marcus's is (released − λ)²/4λ, for the mean relaxation energy λ, where the two are within twofold. A capture is inverted if it releases more than the final charge's relaxation energy. Light's energies are vertical ones, between the level and that band's edge. They're given where they lie in the gap and both charges keep the carrier on the defect, and don't show that it glows. A width is at half height, for a Gaussian. It takes one vibration along the line for all those in the cell, and so is narrower than they would give wherever soft and stiff ones both take part. A cross-section is for direct capture by many phonons alone, into one final structure, and is the coefficient over √(3kT/m), with the density-of-states mass. It leaves out capture through excited or hydrogen-like states, other vibrations, Auger capture and light, so a real one can be far larger. The carrier is taken to be in its band, though many oxides trap holes by themselves. A host's atom between the sites, with an empty site beside it, has sometimes just swung aside by about 1 Å, with its bonds whole. A small v is a vacancy.", "band_gap_eV": {"HSE06": 8.11, "DD-r²SCAN": 10.15, "HISS": 9.45, "r²SCAN": 7.15}, "level_above_valence_band_eV": {"HSE06": 1.18, "DD-r²SCAN": 2.26, "HISS": 1.71, "r²SCAN": 0.55}, "distance_between_the_minima_u½Å": {"HSE06": 1.54, "DD-r²SCAN": 1.62, "HISS": 1.62, "r²SCAN": 1.27}, "longest_move_of_an_atom_Å": {"HSE06": 0.14, "DD-r²SCAN": 0.16, "HISS": 0.16, "r²SCAN": 0.13}, "part_of_each_relaxation_energy_from_ions_beyond_the_cell_eV": 0.39, "states": [{"charge": 0, "net_spin_μB": 1, "structure_in_HSE06": "One Be lies 0.70 Å from a 6-fold site of Al, with 3 O at 1.59 to 1.61 Å.", "relaxation_is_a_rough_one_from_an_extended_curve_in": "HSE06 and r²SCAN", "relaxation_energy_eV": {"HSE06": 1.22, "DD-r²SCAN": 1.57, "HISS": 1.55, "r²SCAN": 0.81}, "phonon_energy_meV": {"HSE06": 58, "DD-r²SCAN": 62, "HISS": 62, "r²SCAN": 48}, "Huang_Rhys_factor": {"HSE06": 18.0, "DD-r²SCAN": 22.0, "HISS": 22.0, "r²SCAN": 12.0}}, {"charge": -1, "net_spin_μB": 0, "structure_in_HSE06": "One Be lies 0.58 Å from a 6-fold site of Al, with 3 O at 1.62 Å.", "relaxation_energy_eV": {"HSE06": 1.52, "DD-r²SCAN": 1.69, "HISS": 1.7, "r²SCAN": 1.15}, "phonon_energy_meV": {"HSE06": 64, "DD-r²SCAN": 67, "HISS": 67, "r²SCAN": 63}, "Huang_Rhys_factor": {"HSE06": 21.0, "DD-r²SCAN": 23.0, "HISS": 23.0, "r²SCAN": 16.0}}], "electron_capture": {"reaction": "Be_Al(0) + e⁻ → Be_Al(-1)", "centre": "neutral", "energy_released_eV": {"HSE06": 6.93, "DD-r²SCAN": 7.88, "HISS": 7.74, "r²SCAN": 6.6}, "barrier_on_the_curves_eV": {"HSE06": "over 2.5", "DD-r²SCAN": "over 2.5", "HISS": "over 2.5", "r²SCAN": "over 2.5"}, "Marcus's_barrier_eV": {"HSE06": "over 2.5", "DD-r²SCAN": "over 2.5", "HISS": "over 2.5", "r²SCAN": "over 2.5"}, "emitted_light_eV": {"HSE06": 5.42, "DD-r²SCAN": 6.19, "HISS": 6.04, "r²SCAN": 5.45}, "its_width_at_0_K_eV": {"HSE06": 0.8, "DD-r²SCAN": 0.83, "HISS": 0.83, "r²SCAN": 0.76}, "absorbed_light_that_frees_the_carrier_eV": {"DD-r²SCAN": 9.45, "HISS": 9.29}, "doubts_on_the_cross_section": "In HSE06 the capture releases over three times its relaxation energy, where one vibration gives far too little, and other routes usually take over.", "direct_multiphonon_cross_section_at_300_K_cm²": {"HSE06": "under 1e-24", "DD-r²SCAN": "under 1e-24", "HISS": "under 1e-24", "r²SCAN": "under 1e-24"}, "in_HSE06": {"coupling_eV_per_u½Å": 0.015, "coupling_taken_at": "Be_Al(0)", "Sommerfeld_factor_at_300_K": 1.0}}, "hole_capture": {"reaction": "Be_Al(-1) + h⁺ → Be_Al(0)", "centre": "attractive", "energy_released_eV": {"HSE06": 1.18, "DD-r²SCAN": 2.26, "HISS": 1.71, "r²SCAN": 0.55}, "barrier_rests_on_an_extended_curve_in": "HSE06, DD-r²SCAN, HISS and r²SCAN", "barrier_on_the_curves_eV": {"HSE06": 0.0, "HISS": 0.01, "r²SCAN": 0.02}, "Marcus's_barrier_eV": {"HSE06": 0.01, "DD-r²SCAN": 0.06, "HISS": 0.0, "r²SCAN": 0.05}, "emitted_light_eV": {"DD-r²SCAN": 0.7, "HISS": 0.16}, "absorbed_light_that_frees_the_carrier_eV": {"HSE06": 2.7, "DD-r²SCAN": 3.96, "HISS": 3.41, "r²SCAN": 1.7}, "doubts_on_the_cross_section": "A value over 2.0e-14 cm² passes what s-wave scattering allows at 300 K, so it only shows that the capture is very fast.", "direct_multiphonon_cross_section_at_300_K_cm²": {"HSE06": 1.7e-13, "DD-r²SCAN": 2.9e-14, "HISS": 1.6e-13, "r²SCAN": 7.3e-14}, "its_range_among_the_hybrids_in_decades": 0.8, "in_HSE06": {"coupling_eV_per_u½Å": 0.043, "coupling_taken_at": "Be_Al(0)", "Sommerfeld_factor_at_300_K": 15.0, "coefficient_at_300_K_cm³_per_s": 1.4e-06, "cross_section_cm²": {"150 K": 3.6e-13, "450 K": 1.1e-13}, "its_activation_energy_near_300_K_eV": -0.03}}, "agreement_between_methods": {"the_level_lies": {"in the gap's lower half": "HSE06, DD-r²SCAN, HISS and r²SCAN"}, "the_lower_barrier_on_the_curves_is": {"the hole's": "HSE06, DD-r²SCAN, HISS and r²SCAN"}, "the_electron's_capture_is": {"inverted": "HSE06, DD-r²SCAN, HISS and r²SCAN"}, "the_hole's_capture_is": {"not inverted": "HSE06 and r²SCAN", "inverted": "DD-r²SCAN and HISS"}, "range_of_λ_among_the_hybrids_as_percent_of_its_mean": 17}, "atoms_in_HSE06": {"orbital_that_takes_the_carrier": "By Löwdin's projections at x = 0.5 and one k-point, which can make like atoms differ, it has 63% on O6 (mostly p) and 12% on O9 (mostly p), and 5% on the half of the atoms that is furthest from the defect.", "columns": "atom | place at x = 0, in Å from the defect's middle | move to x = 1, in Å | moments at x = 0 and 1, in μB | Bader charges likewise", "nearest_atoms": ["Be1 | 0.00 0.00 0.00 | 0.03 0.01 -0.12 | 0.00 0.00 | 1.76 1.77", "O1 | -1.57 -0.10 0.19 | 0.01 0.00 -0.01 | 0.00 0.00 | -1.74 -1.74", "O2 | 0.74 1.41 0.15 | -0.02 0.03 0.03 | 0.01 0.00 | -1.73 -1.74", "O3 | 0.93 -1.31 0.17 | -0.01 0.00 0.01 | 0.01 0.00 | -1.73 -1.74", "O4 | -0.71 -1.29 -2.12 | -0.02 -0.02 0.01 | 0.01 0.00 | -1.70 -1.71", "O5 | -0.70 1.31 -2.14 | -0.04 0.01 0.03 | 0.02 0.00 | -1.69 -1.71", "O6 | 1.64 -0.03 -2.20 | -0.09 0.04 0.09 | 0.71 0.00 | -1.07 -1.71", "Al1 | 2.40 -1.39 -1.13 | -0.07 0.09 -0.07 | 0.01 0.00 | 2.59 2.59", "Al2 | -0.04 0.01 -3.29 | 0.07 0.00 0.10 | 0.01 0.00 | 2.59 2.59", "O7 | 3.12 -2.62 0.16 | 0.00 0.01 -0.01 | 0.00 0.00 | -1.73 -1.72", "Al3 | 2.45 1.48 -2.93 | -0.05 -0.10 0.05 | 0.01 0.00 | 2.59 2.58", "O8 | -1.65 0.13 -4.22 | 0.01 0.00 0.02 | 0.00 0.00 | -1.73 -1.72", "O9 | 3.12 0.12 -4.16 | 0.04 0.02 -0.07 | 0.12 0.00 | -1.64 -1.73", "O10 | 3.14 2.68 -4.21 | 0.00 -0.02 0.01 | 0.00 0.00 | -1.73 -1.73"]}, "curves_in_HSE06": {"columns": "x | Q in u½Å | the cell's energy in eV above its own minimum, of Be_Al(0) | of Be_Al(-1). Brackets mark a point that the curve leaves out, as one charge's electrons are changing their state there or before it, and a dash one that wasn't obtained.", "points": ["-1.60 | -2.46 | 2.605 | 7.304", "-1.18 | -1.81 | 1.404 | 5.172", "-0.78 | -1.20 | 0.605 | 3.474", "-0.39 | -0.60 | 0.148 | 2.135", "0.00 | 0.00 | 0.000 | 1.121", "0.25 | 0.38 | 0.059 | 0.636", "0.50 | 0.77 | 0.228 | 0.285", "0.75 | 1.15 | 0.482 | 0.072", "1.00 | 1.54 | (0.729) | 0.000", "1.35 | 2.07 | (0.998) | 0.144", "1.71 | 2.63 | – | 0.606", "2.07 | 3.19 | – | 1.407", "2.45 | 3.76 | – | 2.609"]}, "host_crystal": {"primitive_cell_Å": ["-4.7596 0.0000 0.0000", "2.3798 -4.1219 0.0000", "-2.3798 1.3740 4.3321"], "supercell_matrix": [[-2, -3, -1], [0, 2, -1], [3, 0, -1]], "nearest_image_Å": 12.7, "means_over_directions_in_r²SCAN": {"optical_permittivity": 3.1, "static_permittivity": 10.1, "mean_longitudinal_optical_phonon_meV": 108}, "masses_of_one_band_and_valley_in_HSE06": {"electron": {"density_of_states": 0.38, "harmonic_mean": 0.38}, "hole": {"density_of_states": 2.1, "harmonic_mean": 0.9}}}, "run_times": ["HSE06 relaxation and search for lower electronic states in our DFT code, 3 runs (190 atoms): 16 to 22 s each on one H100.", "HSE06 in our DFT code: both charges' relaxations, the points of both curves, and the searches for lower electronic states (190 atoms): 178 s on one H100.", "HSE06 relaxation of the perfect supercell, and band edges in the primitive cell, in our DFT code (190 atoms): 22 s on one H200.", "HSE06 electron–phonon couplings with the band edges in our DFT code (190 atoms): 115 s on one H100.", "DD-r²SCAN in our DFT code: both charges' relaxations, the points of both curves, and the searches for lower electronic states (190 atoms): 225 s on one H100.", "DD-r²SCAN relaxation of the perfect supercell, and band edges in the primitive cell, in our DFT code (190 atoms): 14 s on one H200.", "HISS in our DFT code: both charges' relaxations, the points of both curves, and the searches for lower electronic states (190 atoms): 193 s on one H100.", "HISS relaxation of the perfect supercell, and band edges in the primitive cell, in our DFT code (190 atoms): 28 s on one H200.", "r²SCAN in our DFT code: both charges' relaxations, the points of both curves, and the searches for lower electronic states (190 atoms): 622 s on 32 vCPUs (AMD EPYC 9755).", "r²SCAN relaxation of the perfect supercell, and band edges in the primitive cell, in our DFT code (190 atoms): 12 s on 32 vCPUs (AMD EPYC)."]}